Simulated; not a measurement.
{"material": "amorphous P₀.₆Hf₀.₄O₁.₉₇N₀.₂₂ on 4H-SiC", "family": "amorphous insulators on GaN and silicon carbide", "design": {"channel": "4H-SiC", "host": "P", "guest": "Hf", "share": 0.4, "nitrogen": 0.1}, "what": "one periodic stack of amorphous P₀.₆Hf₀.₄O₁.₉₇N₀.₂₂ and 4H-SiC(0001), with two interfaces", "formula": "Hf12C120H24N8O69P18Si120", "method": "Quenched from the melt with the learned potential PET-MAD, and partly relaxed in r²SCAN with the channel's inner planes held. The barriers use this stack's line-up, HSE06 edges for the channel, and dielectric-dependent PBE0 edges for the vibrating glass. The channel is two mirrored halves, whose backs are capped with hydrogen and face each other across a gap.", "check_against_measurements": {"summary": "Barriers for holes were compared with 18 photoemission values from three groups, mostly of simple oxides on GaN. A change of insulator within one group's values was 0.63 eV off, against 1.03 eV for predicting no change, but among the metal oxides alone it was hardly better than predicting no change. Barriers for electrons failed the same check (1.6 eV off, no better than no change), and oxynitrides, the interface's own dipole and the other properties are unchecked.", "properties": {"barrier for holes": {"bar": "missed, with an error in a change of 0.63 eV, where 0.5 was allowed and predicting no change gives 1.03", "least_change_taken_as_resolved": "0.65 eV"}}, "failed": {"barrier for electrons": "an error in a change of 1.63 eV, against a bar of 0.50 and 1.60 for predicting no change"}}, "known_limit": "Against 12 measured cases on GaN and SiC, ten of this method's conduction edges were within about 0.8 eV, as often high as low. MgO's was about 3 eV too low, and that of an oxide of Al and Ti 1.5 eV too high. So a change in the barrier for electrons between insulators was no better than predicting none.", "caveats": ["By our own rule, a cell is partly crystallised if its cations' strongest Bragg peak is over half a perfect crystal's. Glassy ones have 0.15 to 0.4 of it, and some lie between.", "The hybrid's gaps of these glasses can miss those of real films by about 2 eV either way. Silica's is 9.9 eV against a measured 8.9 (Afanas'ev and Stesmans, 2000), and MgO's barriers on GaN are 2.3 eV for holes and 0.1 for electrons, against a measured 1.2 and 2.8 (Supardan and colleagues, 2019)."], "quench_ps": 13.8, "partly_crystallised": false, "strongest_bragg_peak_of_the_cations": 0.318, "barriers_ev": {"electrons": 2.895, "holes": 1.617}, "r2scan_gap_at_one_k_point_ev": 2.66, "largest_force_left_ev_angstrom": 0.091, "structure_from_learned_potential": {"lattice_angstrom": [[9.228, 5.328, 0.0], [-9.228, 5.328, 0.0], [0.0, 0.0, 45.7]], "sites_fractional": [["Si", 1.0, 0.4954, 0.599], ["Si", 0.1685, 0.8371, 0.6003], ["Si", 0.0012, 0.9969, 0.6007], ["Si", 0.1627, 0.3311, 0.597], ["Si", 0.3338, 0.6655, 0.599], ["Si", 0.3316, 0.17, 0.6006], ["Si", 0.4946, 0.4987, 0.5991], ["Si", 0.6673, 0.8384, 0.5987], ["Si", 0.4955, 0.0002, 0.5973], ["Si", 0.6638, 0.3338, 0.6018], ["Si", 0.835, 0.6687, 0.5996], ["Si", 0.8357, 0.1683, 0.5977], ["C", 0.1664, 0.6669, 0.5873], ["C", 0.3307, 0.0032, 0.5854], ["C", 0.165, 0.1656, 0.5859], ["C", 0.3294, 0.4992, 0.5849], ["C", 0.4984, 0.8329, 0.5854], ["C", 0.5001, 0.3338, 0.5864], ["C", 0.6653, 0.6679, 0.587], ["C", 0.8357, 0.0011, 0.5859], ["C", 0.6667, 0.1682, 0.5868], ["C", 0.8325, 0.4983, 0.5874], ["C", 0.0011, 0.8328, 0.5854], ["C", 0.9991, 0.3329, 0.5837], ["Si", 0.1664, 0.6668, 0.5449], ["Si", 0.3321, 0.0008, 0.5444], ["Si", 0.1664, 0.1659, 0.5445], ["Si", 0.3325, 0.4999, 0.5439], ["Si", 0.4995, 0.8328, 0.5441], ["Si", 0.5002, 0.3331, 0.5449], ["Si", 0.6666, 0.6671, 0.5449], ["Si", 0.8342, 0.0001, 0.5444], ["Si", 0.6667, 0.1677, 0.5447], ["Si", 0.8329, 0.4994, 0.5451], ["Si", 0.0005, 0.8335, 0.5446], ["Si", 0.9999, 0.3333, 0.5433], ["C", 0.1667, 0.5, 0.5309], ["C", 0.3333, 0.8333, 0.5309], ["C", 0.1667, 1.0, 0.5309], ["C", 0.3333, 0.3333, 0.5309], ["C", 0.5, 0.6667, 0.5309], ["C", 0.5, 0.1667, 0.5309], ["C", 0.6667, 0.5, 0.5309], ["C", 0.8333, 0.8333, 0.5309], ["C", 0.6667, 1.0, 0.5309], ["C", 0.8333, 0.3333, 0.5309], ["C", 0.0, 0.6667, 0.5309], ["C", 0.0, 0.1667, 0.5309], ["Si", 0.1667, 0.5, 0.4895], ["Si", 0.3333, 0.8333, 0.4895], ["Si", 0.1667, 1.0, 0.4895], ["Si", 0.3333, 0.3333, 0.4895], ["Si", 0.5, 0.6667, 0.4895], ["Si", 0.5, 0.1667, 0.4895], ["Si", 0.6667, 0.5, 0.4895], ["Si", 0.8333, 0.8333, 0.4895], ["Si", 0.6667, 1.0, 0.4895], ["Si", 0.8333, 0.3333, 0.4895], ["Si", 0.0, 0.6667, 0.4895], ["Si", 0.0, 0.1667, 0.4895], ["C", 0.1667, 0.6667, 0.4757], ["C", 0.3333, 0.0, 0.4757], ["C", 0.1667, 0.1667, 0.4757], ["C", 0.3333, 0.5, 0.4757], ["C", 0.5, 0.8333, 0.4757], ["C", 0.5, 0.3333, 0.4757], ["C", 0.6667, 0.6667, 0.4757], ["C", 0.8333, 0.0, 0.4757], ["C", 0.6667, 0.1667, 0.4757], ["C", 0.8333, 0.5, 0.4757], ["C", 0.0, 0.8333, 0.4757], ["C", 0.0, 0.3333, 0.4757], ["Si", 0.1667, 0.6667, 0.4344], ["Si", 0.3333, 0.0, 0.4344], ["Si", 0.1667, 0.1667, 0.4344], ["Si", 0.3333, 0.5, 0.4344], ["Si", 0.5, 0.8333, 0.4344], ["Si", 0.5, 0.3333, 0.4344], ["Si", 0.6667, 0.6667, 0.4344], ["Si", 0.8333, 0.0, 0.4344], ["Si", 0.6667, 0.1667, 0.4344], ["Si", 0.8333, 0.5, 0.4344], ["Si", 0.0, 0.8333, 0.4344], ["Si", 0.0, 0.3333, 0.4344], ["C", 1.0, 0.5, 0.4207], ["C", 0.1667, 0.8333, 0.4207], ["C", 0.0, 0.0, 0.4207], ["C", 0.1667, 0.3333, 0.4207], ["C", 0.3333, 0.6667, 0.4207], ["C", 0.3333, 0.1667, 0.4207], ["C", 0.5, 0.5, 0.4207], ["C", 0.6667, 0.8333, 0.4207], ["C", 0.5, 1.0, 0.4207], ["C", 0.6667, 0.3333, 0.4207], ["C", 0.8333, 0.6667, 0.4207], ["C", 0.8333, 0.1667, 0.4207], ["Si", 1.0, 0.5, 0.3793], ["Si", 0.1667, 0.8333, 0.3793], ["Si", 0.0, 0.0, 0.3793], ["Si", 0.1667, 0.3333, 0.3793], ["Si", 0.3333, 0.6667, 0.3793], ["Si", 0.3333, 0.1667, 0.3793], ["Si", 0.5, 0.5, 0.3793], ["Si", 0.6667, 0.8333, 0.3793], ["Si", 0.5, 1.0, 0.3793], ["Si", 0.6667, 0.3333, 0.3793], ["Si", 0.8333, 0.6667, 0.3793], ["Si", 0.8333, 0.1667, 0.3793], ["C", 0.1667, 0.6667, 0.3655], ["C", 0.3333, 0.0, 0.3655], ["C", 0.1667, 0.1667, 0.3655], ["C", 0.3333, 0.5, 0.3655], ["C", 0.5, 0.8333, 0.3655], ["C", 0.5, 0.3333, 0.3655], ["C", 0.6667, 0.6667, 0.3655], ["C", 0.8333, 0.0, 0.3655], ["C", 0.6667, 0.1667, 0.3655], ["C", 0.8333, 0.5, 0.3655], ["C", 0.0, 0.8333, 0.3655], ["C", 0.0, 0.3333, 0.3655], ["H", 0.1667, 0.6667, 0.3421], ["H", 0.3333, 0.0, 0.3421], ["H", 0.1667, 0.1667, 0.3421], ["H", 0.3333, 0.5, 0.3421], ["H", 0.5, 0.8333, 0.3421], ["H", 0.5, 0.3333, 0.3421], ["H", 0.6667, 0.6667, 0.3421], ["H", 0.8333, 0.0, 0.3421], ["H", 0.6667, 0.1667, 0.3421], ["H", 0.8333, 0.5, 0.3421], ["H", 0.0, 0.8333, 0.3421], ["H", 0.0, 0.3333, 0.3421], ["Si", 0.9989, 0.5009, 0.9992], ["Si", 0.1642, 0.8351, 0.9985], ["Si", 0.9988, 0.0072, 0.9984], ["Si", 0.1689, 0.3355, 0.9984], ["Si", 0.3415, 0.6787, 0.9986], ["Si", 0.3322, 0.1686, 0.0008], ["Si", 0.5075, 0.509, 0.9993], ["Si", 0.6741, 0.8375, 0.0027], ["Si", 0.5018, 0.0043, 0.0022], ["Si", 0.6671, 0.3354, 0.9998], ["Si", 0.832, 0.6672, 0.0013], ["Si", 0.8326, 0.1689, 0.9992], ["C", 0.1694, 0.6706, 0.0116], ["C", 0.3313, 0.9997, 0.0135], ["C", 0.1659, 0.1691, 0.0139], ["C", 0.3371, 0.5073, 0.011], ["C", 0.5041, 0.8379, 0.0143], ["C", 0.5006, 0.338, 0.0128], ["C", 0.6685, 0.6685, 0.0158], ["C", 0.8367, 0.0063, 0.0146], ["C", 0.667, 0.1697, 0.0143], ["C", 0.8343, 0.5023, 0.0141], ["C", 0.0004, 0.8379, 0.012], ["C", 0.002, 0.336, 0.0128], ["Si", 0.1673, 0.6674, 0.0544], ["Si", 0.3322, 0.9994, 0.0552], ["Si", 0.1657, 0.1669, 0.0549], ["Si", 0.334, 0.5015, 0.0542], ["Si", 0.5004, 0.8337, 0.0556], ["Si", 0.5003, 0.3347, 0.0547], ["Si", 0.6668, 0.6663, 0.0561], ["Si", 0.8347, 0.0017, 0.0553], ["Si", 0.6671, 0.1673, 0.0553], ["Si", 0.8333, 0.5001, 0.0552], ["Si", 0.0004, 0.8347, 0.0546], ["Si", 0.0003, 0.3334, 0.0545], ["C", 0.1667, 0.5, 0.0688], ["C", 0.3333, 0.8333, 0.0688], ["C", 0.1667, 1.0, 0.0688], ["C", 0.3333, 0.3333, 0.0688], ["C", 0.5, 0.6667, 0.0688], ["C", 0.5, 0.1667, 0.0688], ["C", 0.6667, 0.5, 0.0688], ["C", 0.8333, 0.8333, 0.0688], ["C", 0.6667, 1.0, 0.0688], ["C", 0.8333, 0.3333, 0.0688], ["C", 0.0, 0.6667, 0.0688], ["C", 0.0, 0.1667, 0.0688], ["Si", 0.1667, 0.5, 0.1102], ["Si", 0.3333, 0.8333, 0.1102], ["Si", 0.1667, 1.0, 0.1102], ["Si", 0.3333, 0.3333, 0.1102], ["Si", 0.5, 0.6667, 0.1102], ["Si", 0.5, 0.1667, 0.1102], ["Si", 0.6667, 0.5, 0.1102], ["Si", 0.8333, 0.8333, 0.1102], ["Si", 0.6667, 1.0, 0.1102], ["Si", 0.8333, 0.3333, 0.1102], ["Si", 0.0, 0.6667, 0.1102], ["Si", 0.0, 0.1667, 0.1102], ["C", 0.1667, 0.6667, 0.124], ["C", 0.3333, 0.0, 0.124], ["C", 0.1667, 0.1667, 0.124], ["C", 0.3333, 0.5, 0.124], ["C", 0.5, 0.8333, 0.124], ["C", 0.5, 0.3333, 0.124], ["C", 0.6667, 0.6667, 0.124], ["C", 0.8333, 0.0, 0.124], ["C", 0.6667, 0.1667, 0.124], ["C", 0.8333, 0.5, 0.124], ["C", 0.0, 0.8333, 0.124], ["C", 0.0, 0.3333, 0.124], ["Si", 0.1667, 0.6667, 0.1653], ["Si", 0.3333, 0.0, 0.1653], ["Si", 0.1667, 0.1667, 0.1653], ["Si", 0.3333, 0.5, 0.1653], ["Si", 0.5, 0.8333, 0.1653], ["Si", 0.5, 0.3333, 0.1653], ["Si", 0.6667, 0.6667, 0.1653], ["Si", 0.8333, 0.0, 0.1653], ["Si", 0.6667, 0.1667, 0.1653], ["Si", 0.8333, 0.5, 0.1653], ["Si", 0.0, 0.8333, 0.1653], ["Si", 0.0, 0.3333, 0.1653], ["C", 1.0, 0.5, 0.1789], ["C", 0.1667, 0.8333, 0.1789], ["C", 0.0, 0.0, 0.1789], ["C", 0.1667, 0.3333, 0.1789], ["C", 0.3333, 0.6667, 0.1789], ["C", 0.3333, 0.1667, 0.1789], ["C", 0.5, 0.5, 0.1789], ["C", 0.6667, 0.8333, 0.1789], ["C", 0.5, 1.0, 0.1789], ["C", 0.6667, 0.3333, 0.1789], ["C", 0.8333, 0.6667, 0.1789], ["C", 0.8333, 0.1667, 0.1789], ["Si", 1.0, 0.5, 0.2204], ["Si", 0.1667, 0.8333, 0.2204], ["Si", 0.0, 0.0, 0.2204], ["Si", 0.1667, 0.3333, 0.2204], ["Si", 0.3333, 0.6667, 0.2204], ["Si", 0.3333, 0.1667, 0.2204], ["Si", 0.5, 0.5, 0.2204], ["Si", 0.6667, 0.8333, 0.2204], ["Si", 0.5, 1.0, 0.2204], ["Si", 0.6667, 0.3333, 0.2204], ["Si", 0.8333, 0.6667, 0.2204], ["Si", 0.8333, 0.1667, 0.2204], ["C", 0.1667, 0.6667, 0.2342], ["C", 0.3333, 0.0, 0.2342], ["C", 0.1667, 0.1667, 0.2342], ["C", 0.3333, 0.5, 0.2342], ["C", 0.5, 0.8333, 0.2342], ["C", 0.5, 0.3333, 0.2342], ["C", 0.6667, 0.6667, 0.2342], ["C", 0.8333, 0.0, 0.2342], ["C", 0.6667, 0.1667, 0.2342], ["C", 0.8333, 0.5, 0.2342], ["C", 0.0, 0.8333, 0.2342], ["C", 0.0, 0.3333, 0.2342], ["H", 0.1667, 0.6667, 0.2576], ["H", 0.3333, 0.0, 0.2576], ["H", 0.1667, 0.1667, 0.2576], ["H", 0.3333, 0.5, 0.2576], ["H", 0.5, 0.8333, 0.2576], ["H", 0.5, 0.3333, 0.2576], ["H", 0.6667, 0.6667, 0.2576], ["H", 0.8333, 0.0, 0.2576], ["H", 0.6667, 0.1667, 0.2576], ["H", 0.8333, 0.5, 0.2576], ["H", 0.0, 0.8333, 0.2576], ["H", 0.0, 0.3333, 0.2576], ["O", 0.3665, 0.3298, 0.7966], ["O", 0.3721, 0.2866, 0.9125], ["P", 0.9981, 0.3215, 0.6492], ["O", 0.1754, 0.9901, 0.9193], ["P", 0.3648, 0.6544, 0.6689], ["O", 0.8462, 0.0422, 0.849], ["O", 0.674, 0.3318, 0.9647], ["O", 0.2652, 0.2123, 0.7018], ["O", 0.4832, 0.828, 0.8022], ["O", 0.3296, 0.2553, 0.8588], ["O", 0.9919, 0.2887, 0.8631], ["P", 0.8965, 0.5716, 0.7002], ["O", 0.8458, 0.696, 0.697], ["N", 0.5758, 0.4713, 0.8745], ["P", 0.9136, 0.1989, 0.8323], ["O", 0.5327, 0.7122, 0.6745], ["O", 0.7937, 0.8968, 0.6818], ["O", 0.1556, 0.041, 0.7909], ["O", 0.6587, 0.3336, 0.6381], ["P", 0.8229, 0.8915, 0.8387], ["O", 0.9949, 0.0215, 0.9619], ["O", 0.0052, 0.4605, 0.6349], ["Hf", 0.9989, 0.8168, 0.6611], ["O", 0.5667, 0.5925, 0.813], ["O", 0.2752, 0.0513, 0.7422], ["O", 0.3269, 0.1858, 0.6363], ["Hf", 0.3428, 0.342, 0.6642], ["O", 0.4204, 0.5641, 0.7712], ["O", 0.5456, 0.0513, 0.8486], ["Hf", 0.0579, 0.7759, 0.8604], ["N", 0.9529, 0.5754, 0.7328], ["Hf", 0.5995, 0.7661, 0.7826], ["P", 0.721, 0.4631, 0.8781], ["Hf", 0.3291, 0.1519, 0.8222], ["O", 0.9843, 0.4968, 0.964], ["O", 0.7855, 0.8778, 0.8063], ["P", 0.9691, 0.6973, 0.754], ["O", 0.4139, 0.7584, 0.8631], ["P", 0.6865, 0.6876, 0.9514], ["P", 0.6569, 0.8747, 0.6678], ["O", 0.3689, 0.7219, 0.9613], ["P", 0.448, 0.8681, 0.9437], ["O", 0.3271, 0.7581, 0.6836], ["O", 0.3546, 0.9953, 0.7912], ["Hf", 0.8243, 0.8415, 0.7256], ["O", 0.3201, 0.1553, 0.9658], ["O", 0.0048, 0.9808, 0.6358], ["O", 0.6013, 0.9709, 0.6783], ["P", 0.6353, 0.3376, 0.6731], ["Hf", 0.8329, 0.35, 0.9385], ["O", 0.8117, 0.665, 0.9651], ["O", 0.797, 0.1633, 0.904], ["P", 0.4066, 0.4863, 0.8004], ["O", 0.02, 0.3948, 0.9122], ["O", 0.8464, 0.6777, 0.6349], ["O", 0.5415, 0.4075, 0.6786], ["O", 0.4895, 0.9931, 0.9657], ["O", 0.5426, 0.5464, 0.9629], ["O", 0.2954, 0.5008, 0.679], ["P", 0.1963, 0.0607, 0.7141], ["O", 0.0142, 0.1504, 0.9086], ["O", 0.8634, 0.1901, 0.6338], ["O", 0.6645, 0.8489, 0.7428], ["O", 0.3425, 0.6667, 0.6354], ["O", 0.1505, 0.7057, 0.8356], ["O", 0.4611, 0.4865, 0.6333], ["P", 0.4086, 0.3666, 0.8834], ["O", 0.6946, 0.3125, 0.8649], ["O", 0.1395, 0.3227, 0.634], ["O", 0.5507, 0.2461, 0.8191], ["O", 0.0356, 0.0001, 0.7202], ["Hf", 0.8032, 0.0075, 0.9361], ["O", 0.7004, 0.7842, 0.8578], ["O", 0.3325, 0.8712, 0.9228], ["O", 0.5347, 0.1768, 0.6818], ["Hf", 0.4857, 0.6291, 0.8556], ["O", 0.1756, 0.8472, 0.6363], ["Hf", 0.1943, 0.1798, 0.9379], ["O", 0.0264, 0.2205, 0.8115], ["O", 0.2087, 0.9622, 0.69], ["O", 0.2515, 0.9688, 0.8479], ["N", 0.1261, 0.7962, 0.7656], ["O", 0.672, 0.8712, 0.6342], ["P", 0.961, 0.254, 0.896], ["O", 0.0231, 0.6482, 0.6783], ["O", 0.0012, 0.3093, 0.6806], ["O", 0.8487, 0.5894, 0.8627], ["P", 0.2176, 0.9614, 0.7742], ["O", 0.5733, 0.9002, 0.9245], ["N", 0.6926, 0.8287, 0.9661], ["P", 0.1756, 0.8541, 0.9278], ["O", 0.9607, 0.8848, 0.8439], ["O", 0.3518, 0.4739, 0.8843], ["Hf", 0.4027, 0.9711, 0.6706], ["O", 0.1812, 0.3264, 0.9631], ["O", 0.477, 0.9945, 0.6321], ["Hf", 0.3672, 0.858, 0.8331], ["O", 0.3212, 0.5087, 0.8248], ["N", 0.8196, 0.1626, 0.9619], ["O", 0.1484, 0.821, 0.9611], ["N", 0.8464, 0.7323, 0.7587], ["O", 0.7616, 0.4468, 0.9094], ["N", 0.7887, 0.2271, 0.8227], ["P", 0.6458, 0.2045, 0.8375], ["O", 0.7112, 0.719, 0.9196], ["O", 0.0827, 0.7392, 0.9056], ["N", 0.7803, 0.4158, 0.6896]]}, "structure_after_r2scan": {"lattice_angstrom": [[9.228, 5.328, 0.0], [-9.228, 5.328, 0.0], [0.0, 0.0, 45.7]], "sites_fractional": [["Si", 0.0012, 0.4944, 0.5997], ["Si", 0.1642, 0.834, 0.6006], ["Si", 0.0017, 0.9967, 0.6005], ["Si", 0.1636, 0.3298, 0.5971], ["Si", 0.3351, 0.6641, 0.5995], ["Si", 0.3321, 0.1678, 0.6007], ["Si", 0.4957, 0.4966, 0.5993], ["Si", 0.6689, 0.8367, 0.5983], ["Si", 0.4951, 0.9973, 0.5987], ["Si", 0.6647, 0.3323, 0.6014], ["Si", 0.8342, 0.6677, 0.6002], ["Si", 0.8362, 0.1671, 0.5981], ["C", 0.1674, 0.6656, 0.5877], ["C", 0.3308, 0.0005, 0.5861], ["C", 0.166, 0.165, 0.5858], ["C", 0.3306, 0.4982, 0.5852], ["C", 0.4994, 0.8318, 0.5858], ["C", 0.5009, 0.3323, 0.5862], ["C", 0.6652, 0.6661, 0.5869], ["C", 0.8358, 0.0007, 0.5857], ["C", 0.6662, 0.1658, 0.5872], ["C", 0.8337, 0.498, 0.5877], ["C", 0.999, 0.8312, 0.5852], ["C", 0.9995, 0.3319, 0.5839], ["Si", 0.1666, 0.6664, 0.5452], ["Si", 0.3322, 0.0004, 0.5448], ["Si", 0.1665, 0.1658, 0.5446], ["Si", 0.3326, 0.4997, 0.5442], ["Si", 0.4995, 0.8327, 0.5444], ["Si", 0.5002, 0.3328, 0.5449], ["Si", 0.6666, 0.6666, 0.5449], ["Si", 0.8344, 0.0002, 0.5444], ["Si", 0.6664, 0.1668, 0.5449], ["Si", 0.8334, 0.4996, 0.5453], ["Si", 0.9999, 0.8331, 0.5446], ["Si", 0.9999, 0.3331, 0.5436], ["C", 0.1667, 0.5, 0.5309], ["C", 0.3333, 0.8333, 0.5309], ["C", 0.1667, 1.0, 0.5309], ["C", 0.3333, 0.3333, 0.5309], ["C", 0.5, 0.6667, 0.5309], ["C", 0.5, 0.1667, 0.5309], ["C", 0.6667, 0.5, 0.5309], ["C", 0.8333, 0.8333, 0.5309], ["C", 0.6667, 1.0, 0.5309], ["C", 0.8333, 0.3333, 0.5309], ["C", 0.0, 0.6667, 0.5309], ["C", 0.0, 0.1667, 0.5309], ["Si", 0.1667, 0.5, 0.4895], ["Si", 0.3333, 0.8333, 0.4895], ["Si", 0.1667, 1.0, 0.4895], ["Si", 0.3333, 0.3333, 0.4895], ["Si", 0.5, 0.6667, 0.4895], ["Si", 0.5, 0.1667, 0.4895], ["Si", 0.6667, 0.5, 0.4895], ["Si", 0.8333, 0.8333, 0.4895], ["Si", 0.6667, 1.0, 0.4895], ["Si", 0.8333, 0.3333, 0.4895], ["Si", 0.0, 0.6667, 0.4895], ["Si", 0.0, 0.1667, 0.4895], ["C", 0.1667, 0.6667, 0.4757], ["C", 0.3333, 0.0, 0.4757], ["C", 0.1667, 0.1667, 0.4757], ["C", 0.3333, 0.5, 0.4757], ["C", 0.5, 0.8333, 0.4757], ["C", 0.5, 0.3333, 0.4757], ["C", 0.6667, 0.6667, 0.4757], ["C", 0.8333, 0.0, 0.4757], ["C", 0.6667, 0.1667, 0.4757], ["C", 0.8333, 0.5, 0.4757], ["C", 0.0, 0.8333, 0.4757], ["C", 0.0, 0.3333, 0.4757], ["Si", 0.1667, 0.6667, 0.4344], ["Si", 0.3333, 0.0, 0.4344], ["Si", 0.1667, 0.1667, 0.4344], ["Si", 0.3333, 0.5, 0.4344], ["Si", 0.5, 0.8333, 0.4344], ["Si", 0.5, 0.3333, 0.4344], ["Si", 0.6667, 0.6667, 0.4344], ["Si", 0.8333, 0.0, 0.4344], ["Si", 0.6667, 0.1667, 0.4344], ["Si", 0.8333, 0.5, 0.4344], ["Si", 0.0, 0.8333, 0.4344], ["Si", 0.0, 0.3333, 0.4344], ["C", 1.0, 0.5, 0.4207], ["C", 0.1667, 0.8333, 0.4207], ["C", 0.0, 0.0, 0.4207], ["C", 0.1667, 0.3333, 0.4207], ["C", 0.3333, 0.6667, 0.4207], ["C", 0.3333, 0.1667, 0.4207], ["C", 0.5, 0.5, 0.4207], ["C", 0.6667, 0.8333, 0.4207], ["C", 0.5, 1.0, 0.4207], ["C", 0.6667, 0.3333, 0.4207], ["C", 0.8333, 0.6667, 0.4207], ["C", 0.8333, 0.1667, 0.4207], ["Si", 1.0, 0.5, 0.3793], ["Si", 0.1667, 0.8333, 0.3793], ["Si", 0.0, 0.0, 0.3793], ["Si", 0.1667, 0.3333, 0.3793], ["Si", 0.3333, 0.6667, 0.3793], ["Si", 0.3333, 0.1667, 0.3793], ["Si", 0.5, 0.5, 0.3793], ["Si", 0.6667, 0.8333, 0.3793], ["Si", 0.5, 1.0, 0.3793], ["Si", 0.6667, 0.3333, 0.3793], ["Si", 0.8333, 0.6667, 0.3793], ["Si", 0.8333, 0.1667, 0.3793], ["C", 0.1667, 0.6667, 0.3655], ["C", 0.3333, 0.0, 0.3655], ["C", 0.1667, 0.1667, 0.3655], ["C", 0.3333, 0.5, 0.3655], ["C", 0.5, 0.8333, 0.3655], ["C", 0.5, 0.3333, 0.3655], ["C", 0.6667, 0.6667, 0.3655], ["C", 0.8333, 0.0, 0.3655], ["C", 0.6667, 0.1667, 0.3655], ["C", 0.8333, 0.5, 0.3655], ["C", 0.0, 0.8333, 0.3655], ["C", 0.0, 0.3333, 0.3655], ["H", 0.1667, 0.6667, 0.3421], ["H", 0.3333, 0.0, 0.3421], ["H", 0.1667, 0.1667, 0.3421], ["H", 0.3333, 0.5, 0.3421], ["H", 0.5, 0.8333, 0.3421], ["H", 0.5, 0.3333, 0.3421], ["H", 0.6667, 0.6667, 0.3421], ["H", 0.8333, 0.0, 0.3421], ["H", 0.6667, 0.1667, 0.3421], ["H", 0.8333, 0.5, 0.3421], ["H", 0.0, 0.8333, 0.3421], ["H", 0.0, 0.3333, 0.3421], ["Si", 0.9977, 0.4977, 0.9993], ["Si", 0.1628, 0.8322, 0.9986], ["Si", 0.9979, 0.0044, 0.9988], ["Si", 0.1683, 0.3331, 0.9985], ["Si", 0.3397, 0.6761, 0.9988], ["Si", 0.3309, 0.1655, 0.001], ["Si", 0.5061, 0.5063, 0.9995], ["Si", 0.6725, 0.8346, 0.0028], ["Si", 0.5002, 0.0016, 0.0023], ["Si", 0.6667, 0.3329, 0.9999], ["Si", 0.8309, 0.6648, 0.0015], ["Si", 0.8311, 0.1654, 0.9995], ["C", 0.1678, 0.6679, 0.0117], ["C", 0.3303, 0.9971, 0.0137], ["C", 0.1655, 0.1672, 0.0142], ["C", 0.336, 0.5054, 0.0112], ["C", 0.5029, 0.8358, 0.0144], ["C", 0.4998, 0.3355, 0.0128], ["C", 0.6673, 0.6659, 0.016], ["C", 0.8354, 0.0034, 0.0148], ["C", 0.6656, 0.167, 0.0144], ["C", 0.8338, 0.5005, 0.0141], ["C", 0.9995, 0.8354, 0.0122], ["C", 0.0012, 0.3335, 0.0129], ["Si", 0.1669, 0.6668, 0.0543], ["Si", 0.3319, 0.9988, 0.0551], ["Si", 0.1655, 0.1665, 0.055], ["Si", 0.3337, 0.5011, 0.0542], ["Si", 0.5003, 0.8335, 0.0555], ["Si", 0.5001, 0.3342, 0.0546], ["Si", 0.6665, 0.6659, 0.0561], ["Si", 0.8344, 0.0013, 0.0554], ["Si", 0.6667, 0.1667, 0.0552], ["Si", 0.8332, 0.4998, 0.0551], ["Si", 0.0003, 0.8342, 0.0545], ["Si", 0.0001, 0.3328, 0.0544], ["C", 0.1667, 0.5, 0.0688], ["C", 0.3333, 0.8333, 0.0688], ["C", 0.1667, 1.0, 0.0688], ["C", 0.3333, 0.3333, 0.0688], ["C", 0.5, 0.6667, 0.0688], ["C", 0.5, 0.1667, 0.0688], ["C", 0.6667, 0.5, 0.0688], ["C", 0.8333, 0.8333, 0.0688], ["C", 0.6667, 1.0, 0.0688], ["C", 0.8333, 0.3333, 0.0688], ["C", 0.0, 0.6667, 0.0688], ["C", 0.0, 0.1667, 0.0688], ["Si", 0.1667, 0.5, 0.1102], ["Si", 0.3333, 0.8333, 0.1102], ["Si", 0.1667, 1.0, 0.1102], ["Si", 0.3333, 0.3333, 0.1102], ["Si", 0.5, 0.6667, 0.1102], ["Si", 0.5, 0.1667, 0.1102], ["Si", 0.6667, 0.5, 0.1102], ["Si", 0.8333, 0.8333, 0.1102], ["Si", 0.6667, 1.0, 0.1102], ["Si", 0.8333, 0.3333, 0.1102], ["Si", 0.0, 0.6667, 0.1102], ["Si", 0.0, 0.1667, 0.1102], ["C", 0.1667, 0.6667, 0.124], ["C", 0.3333, 0.0, 0.124], ["C", 0.1667, 0.1667, 0.124], ["C", 0.3333, 0.5, 0.124], ["C", 0.5, 0.8333, 0.124], ["C", 0.5, 0.3333, 0.124], ["C", 0.6667, 0.6667, 0.124], ["C", 0.8333, 0.0, 0.124], ["C", 0.6667, 0.1667, 0.124], ["C", 0.8333, 0.5, 0.124], ["C", 0.0, 0.8333, 0.124], ["C", 0.0, 0.3333, 0.124], ["Si", 0.1667, 0.6667, 0.1653], ["Si", 0.3333, 0.0, 0.1653], ["Si", 0.1667, 0.1667, 0.1653], ["Si", 0.3333, 0.5, 0.1653], ["Si", 0.5, 0.8333, 0.1653], ["Si", 0.5, 0.3333, 0.1653], ["Si", 0.6667, 0.6667, 0.1653], ["Si", 0.8333, 0.0, 0.1653], ["Si", 0.6667, 0.1667, 0.1653], ["Si", 0.8333, 0.5, 0.1653], ["Si", 0.0, 0.8333, 0.1653], ["Si", 0.0, 0.3333, 0.1653], ["C", 1.0, 0.5, 0.1789], ["C", 0.1667, 0.8333, 0.1789], ["C", 0.0, 0.0, 0.1789], ["C", 0.1667, 0.3333, 0.1789], ["C", 0.3333, 0.6667, 0.1789], ["C", 0.3333, 0.1667, 0.1789], ["C", 0.5, 0.5, 0.1789], ["C", 0.6667, 0.8333, 0.1789], ["C", 0.5, 1.0, 0.1789], ["C", 0.6667, 0.3333, 0.1789], ["C", 0.8333, 0.6667, 0.1789], ["C", 0.8333, 0.1667, 0.1789], ["Si", 1.0, 0.5, 0.2204], ["Si", 0.1667, 0.8333, 0.2204], ["Si", 0.0, 0.0, 0.2204], ["Si", 0.1667, 0.3333, 0.2204], ["Si", 0.3333, 0.6667, 0.2204], ["Si", 0.3333, 0.1667, 0.2204], ["Si", 0.5, 0.5, 0.2204], ["Si", 0.6667, 0.8333, 0.2204], ["Si", 0.5, 1.0, 0.2204], ["Si", 0.6667, 0.3333, 0.2204], ["Si", 0.8333, 0.6667, 0.2204], ["Si", 0.8333, 0.1667, 0.2204], ["C", 0.1667, 0.6667, 0.2342], ["C", 0.3333, 0.0, 0.2342], ["C", 0.1667, 0.1667, 0.2342], ["C", 0.3333, 0.5, 0.2342], ["C", 0.5, 0.8333, 0.2342], ["C", 0.5, 0.3333, 0.2342], ["C", 0.6667, 0.6667, 0.2342], ["C", 0.8333, 0.0, 0.2342], ["C", 0.6667, 0.1667, 0.2342], ["C", 0.8333, 0.5, 0.2342], ["C", 0.0, 0.8333, 0.2342], ["C", 0.0, 0.3333, 0.2342], ["H", 0.1667, 0.6667, 0.2576], ["H", 0.3333, 0.0, 0.2576], ["H", 0.1667, 0.1667, 0.2576], ["H", 0.3333, 0.5, 0.2576], ["H", 0.5, 0.8333, 0.2576], ["H", 0.5, 0.3333, 0.2576], ["H", 0.6667, 0.6667, 0.2576], ["H", 0.8333, 0.0, 0.2576], ["H", 0.6667, 0.1667, 0.2576], ["H", 0.8333, 0.5, 0.2576], ["H", 0.0, 0.8333, 0.2576], ["H", 0.0, 0.3333, 0.2576], ["O", 0.3532, 0.3029, 0.7972], ["O", 0.3741, 0.2726, 0.9136], ["P", 0.0023, 0.3204, 0.6494], ["O", 0.1666, 0.981, 0.92], ["P", 0.3767, 0.6474, 0.6691], ["O", 0.838, 0.0183, 0.8484], ["O", 0.6758, 0.3271, 0.965], ["O", 0.265, 0.2017, 0.7017], ["O", 0.4683, 0.8025, 0.8013], ["O", 0.3214, 0.2322, 0.8601], ["O", 0.9843, 0.2674, 0.8623], ["P", 0.9046, 0.5683, 0.7003], ["O", 0.8271, 0.6666, 0.6995], ["N", 0.5706, 0.4504, 0.8742], ["P", 0.905, 0.1757, 0.8319], ["O", 0.5457, 0.7016, 0.6736], ["O", 0.8105, 0.8771, 0.6804], ["O", 0.1464, 0.0084, 0.7925], ["O", 0.6607, 0.3287, 0.6376], ["P", 0.8109, 0.8663, 0.8376], ["O", 0.9936, 0.0178, 0.9624], ["O", 0.0088, 0.4602, 0.6355], ["Hf", 0.9902, 0.8192, 0.6617], ["O", 0.5536, 0.5667, 0.8121], ["O", 0.2732, 0.0523, 0.7441], ["O", 0.329, 0.1827, 0.6363], ["Hf", 0.3519, 0.3361, 0.6645], ["O", 0.4017, 0.5344, 0.7711], ["O", 0.5371, 0.0297, 0.8491], ["Hf", 0.0493, 0.7542, 0.86], ["N", 0.9587, 0.5608, 0.7326], ["Hf", 0.5815, 0.737, 0.7817], ["P", 0.7158, 0.4422, 0.878], ["Hf", 0.3221, 0.1301, 0.8233], ["O", 0.9826, 0.488, 0.964], ["O", 0.7675, 0.8512, 0.8055], ["P", 0.9915, 0.6902, 0.7531], ["O", 0.4071, 0.7358, 0.8629], ["P", 0.6844, 0.6828, 0.9516], ["P", 0.6738, 0.861, 0.6675], ["O", 0.3662, 0.7186, 0.9617], ["P", 0.4446, 0.8637, 0.9439], ["O", 0.3467, 0.7523, 0.6853], ["O", 0.3626, 0.9917, 0.7914], ["Hf", 0.8307, 0.8198, 0.7269], ["O", 0.3153, 0.1486, 0.9662], ["O", 0.0053, 0.9846, 0.6356], ["O", 0.632, 0.9644, 0.6804], ["P", 0.651, 0.3368, 0.6723], ["Hf", 0.8314, 0.3406, 0.9388], ["O", 0.8089, 0.6596, 0.9653], ["O", 0.7931, 0.1509, 0.9041], ["P", 0.392, 0.4591, 0.8003], ["O", 0.0161, 0.3842, 0.9109], ["O", 0.8403, 0.6779, 0.6357], ["O", 0.5488, 0.3957, 0.6795], ["O", 0.4868, 0.9891, 0.9658], ["O", 0.5406, 0.5428, 0.9632], ["O", 0.3052, 0.4946, 0.6797], ["P", 0.2136, 0.0501, 0.7126], ["O", 0.012, 0.141, 0.9087], ["O", 0.8659, 0.1896, 0.6343], ["O", 0.6581, 0.8106, 0.7418], ["O", 0.3487, 0.6618, 0.6361], ["O", 0.1441, 0.6837, 0.8359], ["O", 0.4679, 0.4823, 0.6338], ["P", 0.4048, 0.3467, 0.8839], ["O", 0.6897, 0.2892, 0.8664], ["O", 0.1428, 0.322, 0.6342], ["O", 0.5445, 0.23, 0.8212], ["O", 0.0469, 0.9575, 0.7113], ["Hf", 0.8015, 0.0, 0.9363], ["O", 0.6896, 0.7602, 0.8571], ["O", 0.3287, 0.8669, 0.923], ["O", 0.5662, 0.178, 0.6826], ["Hf", 0.4757, 0.6041, 0.8551], ["O", 0.1548, 0.8381, 0.6359], ["Hf", 0.1918, 0.1743, 0.9382], ["O", 0.0169, 0.1967, 0.811], ["O", 0.2646, 0.9704, 0.6922], ["O", 0.244, 0.9462, 0.8488], ["N", 0.1519, 0.7871, 0.7634], ["O", 0.6807, 0.8671, 0.6341], ["P", 0.9562, 0.2412, 0.8955], ["O", 0.0341, 0.6668, 0.6805], ["O", 0.0081, 0.3077, 0.6808], ["O", 0.8435, 0.5662, 0.8622], ["P", 0.2241, 0.9501, 0.7741], ["O", 0.5701, 0.894, 0.9249], ["N", 0.6928, 0.8245, 0.9665], ["P", 0.1704, 0.8466, 0.9279], ["O", 0.9481, 0.8583, 0.8426], ["O", 0.3467, 0.4535, 0.8849], ["Hf", 0.4421, 0.9712, 0.6745], ["O", 0.1802, 0.3219, 0.9633], ["O", 0.4769, 0.9841, 0.6338], ["Hf", 0.3602, 0.8358, 0.8334], ["O", 0.3089, 0.4822, 0.8251], ["N", 0.8177, 0.1551, 0.9621], ["O", 0.1448, 0.8136, 0.9613], ["N", 0.8753, 0.7327, 0.7602], ["O", 0.7561, 0.4332, 0.9096], ["N", 0.7799, 0.2052, 0.8231], ["P", 0.6387, 0.1838, 0.8385], ["O", 0.7082, 0.7128, 0.9198], ["O", 0.0779, 0.73, 0.9059], ["N", 0.8015, 0.4165, 0.6866]]}, "definitions": "The barrier for holes is the channel's valence edge less the insulator's, and that for electrons is the insulator's conduction edge less the channel's. By our own rule, the glass's valence edge passes over one filled level for every 20 anions, which in oxides usually puts it 0.2 to 0.7 eV under the highest, and with nitrogen can put it further. Its conduction edge passes over up to as many empty levels that are spread over fewer than ten atoms.", "run_times": ["r²SCAN and HSE06 on the channel's crystal (8 atoms): 8 s on 16 vCPUs (Intel Xeon).", "melt, quench and vibrations of the glass with PET-MAD, 6 runs (112 atoms): 1,265 to 1,587 s each on 4 vCPUs (AMD EPYC, Intel Xeon).", "r²SCAN relaxation of the glass in the DFT code, 5 runs (112 atoms): 428 to 1,208 s each on 16 vCPUs (Intel Xeon).", "levels of the glass in the DFT code, once with HSE06 and twice with dielectric-dependent PBE0, 5 runs (112 atoms): 635 to 1,369 s each on 16 vCPUs (Intel Xeon).", "r²SCAN relaxation of the glass in the DFT code, with no result: 1,023 s on 16 vCPUs (Intel Xeon).", "melt and quench of the insulator on the channel with PET-MAD, 10 runs (275 atoms): 867 to 1,496 s each on 16 vCPUs (AMD EPYC, Intel Xeon).", "r²SCAN relaxation of the stack in the DFT code, 10 runs (371 atoms): 258 to 709 s each on 16 vCPUs (Intel Xeon)."]}